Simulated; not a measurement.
{"formula": "CsK2AgBr4", "space_group": "Cmcm", "property": "effective masses", "method": {"name": "r²SCAN+rVV10 without spin–orbit coupling or phonons, as the bare bands' conductivity masses, averaged over each edge's carriers at 300 K", "program": "The DFT code and BoltzTraP2 26.3.1", "known_error": "In our tests against HSE06 with spin–orbit coupling, r²SCAN's mean masses were 8% off for the electrons of 12 semiconductors and 13% off for the holes of nine, which were mostly too light."}, "notes": ["A carrier's mass is the harmonic mean over directions.", "The distance to the next band is the least at one k-point, among the states within 0.1 eV of the edge.", "The remaining notes are on the crystal's structure and ground state.", "r²SCAN+rVV10 puts Cu's and Ag's filled d levels too high, so such a compound's gap is typically 1 to 2 eV too narrow, and can close."], "structure": {"cell": {"a": 4.621, "b": 15.647, "c": 15.827}, "sites": [["Cs", "4c", 0, 0.1139, 0.25], ["K", "8f", 0, 0.3698, 0.0535], ["Ag", "4c", 0, 0.8448, 0.25], ["Br", "4a", 0, 0, 0], ["Br", "4c", 0, 0.436, 0.25], ["Br", "8f", 0, 0.2641, 0.6191]], "relaxed_in": "r²SCAN+rVV10", "starting_structure": "a calculated one from the Alexandria database"}, "values": {"electron_mass_mₑ": 0.45, "electron_masses_by_direction_mₑ": {"along a": 0.35, "along c": 0.51, "along b": 0.53}, "electron_density_of_states_mass_mₑ": 0.44, "effective_density_of_conduction_states_at_300_K_per_cm3": 7.4e+18, "conduction_bottom_at": "Γ", "distance_to_the_next_conduction_band_eV": 0.33, "hole_mass_mₑ": 3.0, "hole_masses_by_direction_mₑ": {"along c": 1.5, "along a": 3.0, "along b": 42}, "hole_density_of_states_mass_mₑ": 4.8, "effective_density_of_valence_states_at_300_K_per_cm3": 2.6e+20, "valence_top_at": "Γ", "distance_to_the_next_valence_band_eV": 0.0}, "ground_state": {"method": "r²SCAN+rVV10", "program": "dft", "energy_above_hull_meV_per_atom": 18, "magnetic_order": "none"}, "run_times": {"this_property": ["r²SCAN+rVV10 single point with band energies, 6 runs (16 atoms, 20 k-points): from 10 s (bands at 28 k-points) to 37 s (bands at 320 k-points) on 16 vCPUs, summing to 2.4 min.", "r²SCAN+rVV10 single point with band energies (16 atoms, 20 k-points, bands at 1 k-point): 14 s on 4 vCPUs (AMD EPYC).", "BoltzTraP2, band interpolation and Boltzmann transport (16 atoms, 9 bands, 512 irreducible k-points): 9 s on 4 vCPUs (AMD EPYC).", "Together these used 40 vCPU-minutes."]}}